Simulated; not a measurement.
{"formula": "CaCu2Si", "space_group": "R3m", "property": "optical response and colour of a metal", "method": {"name": "r²SCAN", "program": "dft", "known_error": "In our tests on 21 metals, its reflectance near 633 nm missed the measured one by 4 percentage points in the median, but by 19 to 28 in copper, TiN and AuAl₂, and in an earlier test by 38 in VN."}, "notes": ["The spectrum is that of independent particles, without local fields or spin–orbit coupling. The free electrons' damping isn't calculated, but taken as 0.1 eV. The transitions between bands are smeared by 0.1 eV, and their lifetimes, which would smooth peaks and dips, are left out.", "A reflectance is a flat surface's at normal incidence, and the colour is that of its mirror reflection in daylight. They and ε are means over polarisations. The film is free-standing and has that mean ε, and the sunlight is AM1.5G. The sphere is far smaller than the wavelength, and a value for a range is a mean over photon energy.", "r²SCAN puts the filled d bands of Cu too high, so any transitions from them begin too low, in a true metal by some tenths of an eV.", "The lowest plasmon is taken as the first energy at which ε₁ rises through zero with an ε₂ under 2, or under 5 if that zero is sharp. The strongest peak of energy loss can lie far higher. Over 8 eV ε₁ often grazes zero, so the plasmon can be many eV wide, and another zero could have counted. Its energy hasn't been tested against measurement."], "structure": {"cell": {"a": 4.082, "c": 15.237}, "sites": [["Ca", "3a", 0, 0, 0], ["Cu", "3a", 0, 0, 0.1906], ["Cu", "3a", 0, 0, 0.487], ["Si", "3a", 0, 0, 0.8045]], "relaxed_in": "r²SCAN", "starting_structure": "a calculated one from the Alexandria database"}, "values": {"unscreened_plasma_energy_of_free_electrons_eV": 4.95, "least_unscreened_plasma_energy_over_polarisations_eV": 2.74, "polarisation_of_plasmon_and_onset": "across c", "lowest_plasmon_eV": 13.19, "interband_onset_eV": null, "reflectance_percent": {"450 nm": 37, "550 nm": 53, "633 nm": 58, "650 nm": 59}, "permittivity_at_633_nm": {"ε1": -4.5, "ε2": 9.8}, "interband_ε2": {"0.5 eV": 15, "0.75 eV": 4.4, "1 eV": 28, "1.25 eV": 21, "1.5 eV": 14, "2 eV": 9.4, "3 eV": 6.7, "5 eV": 6.5}, "plasmonic_quality_−ε1/ε2_at_633_nm": 0.45, "colour_CIELAB": {"L*": 77, "a*": 1, "b*": 16, "C*": 16}, "sunlight_absorbed_by_an_opaque_piece_percent": 43, "daylight_through_a_10_nm_film_percent": 44, "width_of_hyperbolic_range_eV": 0.1, "absorption_of_a_small_sphere_in_water_um2_per_um3": {"400 to 700 nm": 28, "700 to 1350 nm": 5.4}, "mean_interband_ε2_from_800_to_2500_nm": 16}, "ground_state": {"method": "r²SCAN", "program": "dft", "energy_above_hull_meV_per_atom": 53, "magnetic_order": "none"}, "notes_on_the_results": {"notes": ["The free electrons' plasma energy is 4.95 eV (5.7 across c and 2.7 along c). The plasmon is given for light polarised across c, where the crystal conducts best. That polarisation's ε₁ first rises through zero at 3.60 eV, but with an ε₂ of 5.9 that is too damped to count as a plasmon. The lowest zero that is sharp, or has little loss, is the plasmon at 13.19 eV. By axis, the lowest plasmons are: none under 8 eV (a zero at 3.60 eV is too damped) across c and 0.68 eV along c.", "Up to 8 eV, the mean ε₂ of the transitions between bands has local peaks of 34 at 1.1 eV, 8.5 at 4.4 eV and 5.6 at 6.4 eV. For light polarised across c, the ε₂ of the transitions between bands is already over 1 at 0.3 eV, the lowest energy that is looked at, so no onset is given. A clear window, in which it stays under 1 just above the plasmon, is looked for only where the plasmon lies under 5 eV.", "At 633 nm, by axis, ε is −9.2 + 8.9i across c and 5.1 + 12i along c. Depending on the polarisation, it reflects 67% across c and 39% along c, a contrast of 28 points.", "Between 0.5 and 5 eV, a small sphere of it in water absorbs with its most prominent peak at 3.45 eV, where its cross-section for each volume is 44 μm² per μm³ and ε is −0.81 + 6.1i for the polarisation that absorbs most. By 5 eV that cross-section has risen further, to 70. The sphere's plasmon needs ε₁ near −3.5 and a small ε₂.", "From 0.75 eV to 0.85 eV the crystal is hyperbolic: ε₁ is negative for one polarisation and positive for another, and in both larger in size than ε₂. The loss matters least at 0.83 eV, where ε is −22 + 13i across c and 9.1 + 5.5i along c. Its lower end is set by the positive ε₁, and just beyond it ε is 3.9 + 4.5i along c. Its upper end is set by the negative ε₁, and just beyond it ε is −15 + 15i across c.", "The remaining notes are on the crystal's structure and ground state.", "The crystal lies 53 meV per atom above another structure of this formula, one from Alexandria in space group P6_3/mmc."]}, "run_times": {"this_property": ["r²SCAN single point with independent-particle optics (4 atoms, 972 k-points, 55 bands, k·p interpolation between the k-points): 70 s on 4 vCPUs (Intel Xeon)."]}}